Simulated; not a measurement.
{"formula": "NaAg2YBr6", "space_group": "R3", "property": "relaxed structure and formation energy", "method": {"name": "r²SCAN+rVV10", "program": "dft"}, "notes": ["A learned potential took the relaxation's first steps, and DFT finished it. No distortion of lower symmetry was looked for, except any that an order of spins or orbitals brings, so the crystal may be unstable against one.", "The hull is built from a list of measured and predicted phases of these elements, in the same method. Most of those were relaxed by a learned potential and then loosely by DFT, which in a few left the potential's cell as it was.", "In our tests the cohesive energies of 22 transition metals missed by 0.4 eV per atom on average, and a compound carries its elements' errors in proportion.", "A label such as Ag1 counts that element's sites, in the structure's order.", "The formation energy is relative to bcc Na, fcc Ag, hcp Y (ferromagnetic in r²SCAN+rVV10, unlike the real metal; the moments lower that metal by about 40 meV per Y atom) and solid Br₂.", "Our list of phases has no other structure of this formula, so none was compared.", "r²SCAN+rVV10 puts Cu's and Ag's filled d levels too high, so such a compound's gap is typically 1 to 2 eV too narrow, and can close."], "values": {"formation_energy_eV_per_atom": -1.369, "energy_above_hull_meV_per_atom": 18, "cohesive_energy_eV_per_atom": 3.44, "band_gap_eV": 2.82, "gap_is_direct": true, "least_direct_gap_eV": 2.82, "density_g_per_cm3": 4.69, "volume_Å3_per_atom": 28.58, "magnetic_order": "none", "dimensions_of_bonding": 3, "is_polar": true, "nearest_neighbours_Å": {"Y–Br": 2.79, "Ag–Br": 2.8, "Na–Br": 2.88}, "neighbours": {"Na": "6 Br (3 at 2.88 and 3 at 2.96 Å) [NaBr₆ octahedron, angles 85 to 96°]", "Ag1": "6 Br (3 at 2.81 and 3 at 2.94 Å) [AgBr₆ octahedron, angles 86 to 96°]", "Ag2": "6 Br (3 at 2.80 and 3 at 2.95 Å) [AgBr₆ octahedron, angles 81 to 98°]", "Y": "6 Br (3 at 2.79 and 3 at 2.81 Å) [YBr₆ octahedron, angles 86 to 93°]", "Br1": "1 Y at 2.79 Å, 2 Ag at 2.80 and 2.94 Å and 1 Na at 2.96 Å", "Br2": "1 Y at 2.81 Å, 2 Ag at 2.81 and 2.95 Å and 1 Na at 2.88 Å"}, "shortest_distances_of_other_pairs_Å": {"Na–Ag": 3.65, "Ag–Y": 3.66}, "lowest_mixture_of_other_formulas": [{"formula": "AgBr", "space_group": "Fm-3m", "share_of_atoms": 0.4, "formation_energy_eV_per_atom": -0.436, "structure_is_from": "the Materials Project"}, {"formula": "YBr3", "space_group": "C2/m", "share_of_atoms": 0.4, "formation_energy_eV_per_atom": -2.13, "structure_is_from": "the Materials Project"}, {"formula": "NaBr", "space_group": "Fm-3m", "share_of_atoms": 0.2, "formation_energy_eV_per_atom": -1.8, "structure_is_from": "the Materials Project"}], "energy_above_that_mixture_meV_per_atom": 18}, "structure": {"cell": {"a": 7.094, "c": 19.67}, "sites": [["Na", "3a", 0, 0, 0], ["Ag", "3a", 0, 0, 0.1856], ["Ag", "3a", 0, 0, 0.6908], ["Y", "3a", 0, 0, 0.5048], ["Br", "9b", 0.0025, 0.346, 0.7604], ["Br", "9b", 0.0239, 0.673, 0.2588]], "relaxed_in": "r²SCAN+rVV10", "before_relaxation": {"source": "a calculated one from the Alexandria database", "space_group": "R3", "cell": {"a": 7.26, "c": 19.96}, "sites": [["Na", "3a", 0, 0, 0], ["Ag", "3a", 0, 0, 0.19], ["Ag", "3a", 0, 0, 0.6958], ["Y", "3a", 0, 0, 0.5062], ["Br", "9b", 0.0016, 0.3477, 0.7634], ["Br", "9b", 0.0321, 0.6763, 0.2604]]}}, "notes_on_the_results": {"notes": ["Through its 6 Br, Na shares a face with 1 Ag, edges with 3 Ag, and corners with 3 Ag and 6 Y. Through its 6 Br, Ag1 shares a face with 1 Na, edges with 3 Y, and corners with 3 Na and 6 Ag (Ag–Br–Ag 129 to 135°). Through its 6 Br, Ag2 shares a face with 1 Y, edges with 3 Na, and corners with 6 Ag (Ag–Br–Ag 129 to 135°) and 3 Y. Through its 6 Br, Y shares a face with 1 Ag, edges with 3 Ag, and corners with 6 Na and 3 Ag.", "No moments survive from a start with parallel spins.", "The band gap is direct, at Γ. The valence bands are as high at the zone-boundary point k = (0, 0.5, 1), to within 0.01 eV. Here k is in the reciprocal axes of the conventional cell."], "on_the_method": {"known_error": "On compounds with a large volume per atom in our tests, it missed measured formation enthalpies by 0.06 eV per atom and volumes by 1.7% on average. Its competing phases and elements may have used any of our builds. Put on one zero, their energies agreed within 0.13 meV per atom in nine of ten, but about one magnetic run in fifty ended in another state."}}, "run_times": {"relaxation_and_ground_state": ["The learned potential PET-MAD, first guess at the structure, which DFT may not use (10 atoms): 14 s on 4 vCPUs (AMD EPYC).", "r²SCAN+rVV10 single point, 2 runs (10 atoms): 22 s (50 k-points, spin-polarised) and 23 s (162 k-points) on 4 vCPUs (Intel Xeon).", "r²SCAN+rVV10 relaxation (10 atoms, 50 k-points, 5 steps): 8 s on 16 vCPUs (Intel Xeon).", "r²SCAN+rVV10 single point with band energies, 2 runs (10 atoms, 50 k-points): 16 s (bands at 10 k-points) and 27 s (bands at 41 k-points) on 4 vCPUs (Intel Xeon).", "Together these used 8.9 vCPU-minutes."]}}